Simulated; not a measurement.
{"formula": "TiPtGa", "space_group": "P6_3/mmc", "property": "altermagnetism and spin splitting", "method": {"name": "r²SCAN", "program": "dft", "known_error": "Its classing of a given order agreed with a second analysis for all 137 antiferromagnets in our tests, so it is as sure as the calculated order and structure."}, "notes": ["In the calculated order, spins are opposed in half of the Ti–Ti pairs at 2.77 Å. The real crystal's pattern can be another.", "The values leave out spin–orbit coupling.", "The remaining notes are on the crystal's structure and ground state.", "A real form can lie above another if it is made at high pressure or temperature. DFT can also misrank two forms, as r²SCAN puts rutile above anatase, and hcp Co above bcc."], "caution": "The crystal's structure or ground state is in some doubt; see the notes after the results.", "values": {"is_altermagnet": false, "largest_spin_moment_within_a_sphere_μB": 0.42}, "structure": {"cell": {"a": 4.367, "c": 5.549}, "sites": [["Ti", "2a", 0, 0, 0], ["Pt", "2c", "1/3", "2/3", 0.25], ["Ga", "2d", "1/3", "2/3", 0.75]], "relaxed_in": "r²SCAN", "starting_structure": "a calculated one from the Materials Project"}, "ground_state": {"method": "r²SCAN", "program": "dft", "energy_above_hull_meV_per_atom": 17, "magnetic_order": "antiferromagnetic"}, "notes_on_the_results": {"notes": ["It isn't an altermagnet, since a translation takes one spin's atoms to the other's, which makes the two spins' bands the same at every k-point. None of the orders that were searched is one.", "The remaining notes are on the crystal's structure and ground state.", "The crystal lies 17 meV per atom above another structure of this formula, one built by analogy with a form of HfPtGa, in space group P-62c.", "DFT often gives a metal weak moments that the real one lacks, so this one's may not be real.", "In its magnetic order, a distortion shifts atoms by up to 0.02 Å, which is averaged out in the structure that is given."]}}